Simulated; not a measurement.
{"formula": "CdSiAs2", "space_group": "I-42d", "property": "point defect", "of": {"defect": "Co on Cd's site"}, "method": {"name": "r²SCAN supercell at one k-point, searched from several starting structures in PBEsol, corrected for its size, and set against HSE06's band edges", "program": "VASP 6.6.1, with our DFT code for the band edges and the permittivity, and pydefect 0.10.1 for the correction", "known_error": "Twenty-nine levels of Ti to Cu, nearly all in tetrahedral semiconductors, were 0.2 eV from measured ones on average, but both in gaps of over 3.5 eV were 0.8 too high; formation energies were 0.5 eV off for Schottky and Frenkel pairs, nearly all in halides, and a like calculation of neutral oxygen vacancies was 0.8 eV off."}, "notes": ["Charges from +3 to −3 were calculated, in a supercell of 48 atoms whose images lie 10.8 Å apart. There, at one mean-value k-point, away from Γ, VASP relaxed 33 defect structures with PBEsol, and then, with r²SCAN, the best at each charge that the defect held. A relaxation stops, often at its first step in the second functional, once it is predicted to gain under 4 meV more in the first or 8 meV in the second, and that gain is counted. One that runs out of steps may have up to 50 meV left. The size correction (after Kumagai and Oba) uses a static permittivity of 13.5 to 14.1 by axis.", "Where Co has a partly filled d or f shell, its levels are less sure, since r²SCAN misplaces such a shell."], "caution": "Some of these results are doubtful; see the notes after them.", "structure": {"cell": {"a": 5.918, "c": 10.937}, "sites": [["Cd", "4a", 0, 0, 0], ["Si", "4b", 0, 0, 0.5], ["As", "8d", 0.2905, 0.25, 0.125]], "relaxed_in": "r²SCAN", "starting_structure": "a calculated one from the Materials Project"}, "values": {"host_band_gap_eV": 1.43, "stable_charges": [0, -1], "transition_levels": [{"charges": "0/-1", "above_valence_band_eV": 0.97, "below_conduction_band_eV": 0.45}], "formation_energy_with_fermi_level_at_valence_band_top_eV": {"+1": 1.59, "0": 1.25, "-1": 2.22, "-2": 4.31}, "formation_energy_with_fermi_level_in_mid_gap_eV": 1.25, "growth_for_these_energies": {"favours_the_defect": "most", "chemical_potentials_from_elements_at_0_K_eV": {"Co": -0.88, "Cd": -0.48}, "in_equilibrium_with": ["solid CoAs₃ from the Materials Project", "solid SiAs₂ from the Materials Project", "solid CoSi₂ from the Materials Project"]}, "unpaired_electrons": {"0": 3, "-1": 2}, "capture_of_a_carrier": {"charge_before": -1, "captures": "hole", "zero_phonon_line_eV": 0.98, "relaxation_energy_eV": 0.17, "mean_phonon_energy_meV": 22, "huang_rhys_factor": 7.9, "classical_barrier_to_nonradiative_capture_eV": 0.94, "emission_peak_if_radiative_eV": 0.8, "emission_width_at_300_K_eV": 0.23}}, "ground_state": {"method": "r²SCAN", "program": "our DFT code", "energy_above_hull_meV_per_atom": 0, "magnetic_order": "none"}, "notes_on_the_results": {"notes": ["Aligned by the mean electrostatic potential, HSE06's valence-band top lies 0.20 eV below r²SCAN's, and its conduction-band bottom 0.15 eV above r²SCAN's, whose gap is 1.08 eV with the supercell's settings. Unless it is said below, a deep level stays put while those edges move, so its depth changes by that edge's shift.", "No positive state was found to be stable in the gap (though the crossing (+1/0) lies only 0.34 eV inside the valence band).", "At a charge of 0, with three unpaired electrons and 88% of the atoms' spin on one Co, it has 4 As at 2.44 Å, where Cd had 4 As at 2.65 Å. At a charge of −1, with two unpaired electrons and 95% of the atoms' spin on one Co, it has 4 As at 2.38 to 2.44 Å, where Cd had 4 As at 2.65 Å.", "At a charge of −1 the defect can capture a hole from the valence-band top, which frees 0.98 eV. The atoms then move, by 2.5 amu^½ Å in mass-weighted distance, and give 0.17 eV to phonons, so the emission peaks at 0.80 eV. Of that relaxation, 0.03 eV is the correction for the cell's size, mostly for the ions' polarisation beyond it. The motion and its forces are only those within the cell. By the forces that set off that motion, the phonons' mean energy is 22 meV, and so the Huang–Rhys factor is 7.9. That makes the band 0.14 eV wide at half its height in the cold, and 0.23 eV at 300 K. The two states' parabolas cross 0.94 eV up, which is the classical barrier to capture without light. Any error in HSE06's gap passes into these energies. Stiff modes rule the phonons' mean energy, so the Huang–Rhys factor is a lower bound. This isn't the light of a transition within Co's own d or f shells, which wasn't calculated. In our tests in GaN, this method's emission peaks were 0.15 to 0.9 eV too low.", "With the Fermi level at the valence-band top, the formation energy is 2.69 eV at a charge of +3 and 6.57 eV at −3. By these runs those charges are never stable, and in a larger cell the defect may not keep them.", "At a charge of +1, where it isn't stable, the last carriers may be the band's own, which only so small a cell holds near the defect. Places off the site weren't searched at a charge of +1, and so small an ion may lie lower at one. Only the nearest neighbours are listed, so longer bonds may be left out.", "The remaining notes are on the crystal's structure and ground state.", "At its size, the gap in r²SCAN is typically 20 to 40% too narrow, by our tests, and can be under half the real one."]}, "run_times": {"this_property": ["Our DFT code, r²SCAN single point (8 atoms, 75 k-points): 4 s on 4 vCPUs (AMD EPYC).", "Our DFT code, HSE06 single point with band energies (8 atoms, 75 k-points, bands at 4 k-points): 55 s on 16 vCPUs (Intel Xeon).", "Our DFT code, r²SCAN single point with band energies (8 atoms, 5×5×5 k-mesh, bands at 4 k-points): 9 s on 4 vCPUs (AMD EPYC).", "Our DFT code, r²SCAN DFPT Γ-point phonons, permittivity and Born charges with their ground state (8 atoms, 147 k-points, 147-point k-mesh for the density and further k-points of its own for the field's response): 3.1 min on 4 vCPUs (Intel Xeon 6975P-C).", "pydefect, finite-size charge corrections, 37 runs: 2 to 3 s each on 4 vCPUs, summing to 75 s.", "Its runs, timed or not, include those on the perfect crystal, and any on an element, but not those behind its hull of competing phases."]}}